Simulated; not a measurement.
{"formula": "Y2O3", "space_group": "Ia-3", "property": "a dopant's or impurity's charge states, levels and formation energy", "of": {"defect": "interstitial Au"}, "series": ["Guests between the atoms in Y2O3 (Ia-3)", "Au between the atoms in different crystals"], "results": {"r²SCAN": {"method": {"name": "r²SCAN supercell at one k-point, searched from several starting structures in PBEsol, corrected for its size, and set against HSE06's band edges, with the energies of the states that are stable or nearly so from a larger supercell of 160 atoms", "program": "VASP 6.6.1 for the supercells and the alignment of the band edges, and our DFT code for the host's permittivities, gap in HSE06 and competing phases, with our own scripts for the search, the relaxations and the size correction", "known_error": "As it's run here, against 10 measured levels of interstitials (all in Si or Ge), this method was 0.08 eV off on average, or 7% of the gap (18% at worst), where guessing mid-gap is 27% off. Any that it didn't find in the gap (2) count as at its edge. That passed our mark. As it's run here, against 33 measured levels of 4d and 5d metals on a site (21 in Si or Ge), this method was 0.18 eV off on average, or 14% of the gap (35% at worst), and mostly too high, where guessing mid-gap is 26% off. Any that it didn't find in the gap (5) count as at its edge. That passed our mark. The tests of the method as it's run here weren't blind: the calculation, and our rules for which values count, were refined after results on those cases had been seen, though nothing was fitted to them. Formation energies were checked only for 8 interstitial 3d metals in Si, and were 0.43 eV (16%) from measured ones on average, and mostly too low.", "formation_energies": "They are VASP's, all lowered by 0.05 eV, which is our DFT code's difference from it on single points at a charge of +1, each with its own elements. That is because VASP's PAW files here are lighter."}, "values": {"host_band_gap_in_HSE06_eV": 5.65, "stable_charges": [4, 3, 1, -1], "further_charges_may_be_stable": true, "transition_levels": [{"charges": "+4/+3", "above_valence_band_eV": 0.3, "below_conduction_band_eV": 5.35}, {"charges": "+3/+1", "above_valence_band_eV": 1.18, "below_conduction_band_eV": 4.48}, {"charges": "+1/-1", "above_valence_band_eV": 3.47, "below_conduction_band_eV": 2.18}], "formation_energy_with_fermi_level_at_valence_band_top_eV": {"+5": -0.96, "+4": -1.04, "+3": -0.74, "+2": 0.46, "+1": 1.62, "0": 5.64, "-1": 8.56}, "formation_energy_with_fermi_level_in_mid_gap_eV": 4.45, "growth_for_these_energies": {"favours_the_defect": "most", "chemical_potentials_from_elements_at_0_K_eV": {"Au": 0.0}, "in_equilibrium_with": ["elemental Au"]}, "unpaired_electrons": {"+4": 1, "+3": 0, "+1": 0, "-1": 0}, "capture_of_a_carrier": {"charge_before": 3, "captures": "electron", "zero_phonon_line_eV": 4.46, "relaxation_energy_eV": 1.42, "mean_phonon_energy_meV": 64, "huang_rhys_factor": 22.3, "classical_barrier_to_nonradiative_capture_eV": 1.61, "emission_peak_if_radiative_eV": 3.03, "emission_width_at_300_K_eV": 0.77}}, "bader_charges": {"method": "Bader's partition of r²SCAN's density in our DFT code, on VASP's structures and spins, in units of e. They are usually much smaller than formal charges.", "by_the_cell's_charge": {"+4": {"guest": 1.09, "nearest_neighbours": [{"element": "O", "count": 6, "mean_charge": -1.21, "in_the_perfect_crystal": -1.47}]}, "+3": {"guest": 0.92, "nearest_neighbours": [{"element": "O", "count": 4, "mean_charge": -1.22, "in_the_perfect_crystal": -1.47}]}, "+1": {"guest": 0.25, "nearest_neighbours": [{"element": "O", "count": 3, "mean_charge": -1.32, "in_the_perfect_crystal": -1.47}]}, "−1": {"guest": -0.72, "nearest_neighbours": [{"element": "Y", "count": 2, "mean_charge": 2.09, "in_the_perfect_crystal": 2.21}, {"element": "O", "count": 2, "mean_charge": -1.4, "in_the_perfect_crystal": -1.47}]}, "−2": {"guest": -0.74, "nearest_neighbours": [{"element": "Y", "count": 3, "mean_charge": 1.97, "in_the_perfect_crystal": 2.21}, {"element": "O", "count": 2, "mean_charge": -1.41, "in_the_perfect_crystal": -1.47}]}}}, "second_code": {"method": "Our DFT code repeated the stable states in r²SCAN as single points on VASP's structures and spins, with its own PAW files and its own energies of the elements. It then searched each for a lower electronic state, with the spin free and the atoms held. The structures, the band edges, any change in a larger supercell and any hydrogen-like estimate are taken from the first calculation, so those aren't checked.", "levels_above_valence_band": {"(+4/+3)": {"VASP_eV": 0.3, "dft_eV": 0.32, "difference_as_percent_of_the_gap": 0.3}, "(+3/+1)": {"VASP_eV": 1.18, "dft_eV": 1.22, "difference_as_percent_of_the_gap": 0.7}, "(+1/−1)": {"VASP_eV": 3.47, "dft_eV": 3.48, "difference_as_percent_of_the_gap": 0.1}}, "formation_energy_from_the_elements_in_mid_gap": {"VASP_eV": 4.5, "dft_eV": 4.45, "difference_as_percent": -1.2}, "search_by_charge": {"+4": "It found no state more than 0.05 eV lower.", "+3": "It found no state more than 0.05 eV lower.", "+1": "It found no state more than 0.05 eV lower.", "−1": "It found no state more than 0.05 eV lower.", "−2": "It found no state more than 0.05 eV lower."}}, "g0w0": {"method": "Our DFT code ran G₀W₀ from r²SCAN, without spin–orbit coupling, on the host's own cell, with a k-mesh of 2×2×2, and on the defect's closed shells, with the supercell's 80 sites and one k-point. A closed shell's quasiparticle gives the level with the atoms held, and our own code corrects that for the cell's size, taking its charge as a point. VASP's energy of the relaxation that follows is added where an electron leaves, and subtracted where one arrives. A level that takes several electrons at once is the mean of its steps. These levels weren't converged in the cell's size or checked against measurements, and a d or f level can depend strongly on the functional from which G₀W₀ starts.", "host's_gap_eV": 6.19, "levels": {"(+4/+3)": {"r²SCAN's_level_as_percent_of_HSE06's_gap": 5, "G₀W₀'s_level_above_its_valence_band_eV": 0.09, "as_percent_of_its_gap": 1, "steps": [{"from_charge": 3, "to_charge": 4, "G₀W₀'s_level_with_the_atoms_held_eV": -0.42, "r²SCAN's_relaxation_energy_eV": 0.6, "change_in_a_larger_supercell_eV": -0.1}]}, "(+3/+1)": {"r²SCAN's_level_as_percent_of_HSE06's_gap": 21, "G₀W₀'s_level_above_its_valence_band_eV": 1.12, "as_percent_of_its_gap": 18, "steps": [{"from_charge": 3, "to_charge": 2, "G₀W₀'s_level_with_the_atoms_held_eV": 2.69, "r²SCAN's_relaxation_energy_eV": 1.43, "change_in_a_larger_supercell_eV": -0.06}, {"from_charge": 1, "to_charge": 2, "G₀W₀'s_level_with_the_atoms_held_eV": 0.21, "r²SCAN's_relaxation_energy_eV": 0.85, "change_in_a_larger_supercell_eV": -0.03}]}, "(+1/−1)": {"r²SCAN's_level_as_percent_of_HSE06's_gap": 61, "G₀W₀'s_level_above_its_valence_band_eV": 3.74, "as_percent_of_its_gap": 60, "steps": [{"from_charge": 1, "to_charge": 0, "G₀W₀'s_level_with_the_atoms_held_eV": 5.83, "r²SCAN's_relaxation_energy_eV": 1.43, "change_in_a_larger_supercell_eV": -0.03}, {"from_charge": -1, "to_charge": 0, "G₀W₀'s_level_with_the_atoms_held_eV": 1.95, "r²SCAN's_relaxation_energy_eV": 1.21, "change_in_a_larger_supercell_eV": -0.06}]}}}}, "HSE06": {"method": {"name": "HSE06 supercell at one k-point, with the atoms relaxed from where r²SCAN left them after a search in PBEsol, and corrected for its size, with r²SCAN's changes of energy in a larger supercell of 160 atoms", "program": "Our DFT code, after the semilocal runs in VASP 6.6.1, with our own scripts for the search, the relaxations and the size correction", "known_error": "As it's run here, against 9 measured levels of interstitials (all in Si or Ge), this method was 0.13 eV off on average, or 12% of the gap (28% at worst), where guessing mid-gap is 26% off. Any that it didn't find in the gap (2) count as at its edge. That missed our pass mark, since it lacked over a fifth of the levels. It gave no value for 1 more. As it's run here, against 33 measured levels of 4d and 5d metals on a site (21 in Si or Ge), this method was 0.12 eV off on average, or 10% of the gap (32% at worst), and mostly too high, where guessing mid-gap is 26% off. Any that it didn't find in the gap (6) count as at its edge. That passed our mark. The tests of the method as it's run here weren't blind: the calculation, and our rules for which values count, were refined after results on those cases had been seen, though nothing was fitted to them."}, "values": {"host_band_gap_eV": 5.65, "stable_charges": [5, 4, 3, 1, -1], "further_charges_may_be_stable": true, "transition_levels": [{"charges": "+5/+4", "above_valence_band_eV": 0.01, "below_conduction_band_eV": 5.64}, {"charges": "+4/+3", "above_valence_band_eV": 0.09, "below_conduction_band_eV": 5.56}, {"charges": "+3/+1", "above_valence_band_eV": 1.21, "below_conduction_band_eV": 4.45}, {"charges": "+1/-1", "above_valence_band_eV": 3.54, "below_conduction_band_eV": 2.12}]}}, "DD-RSH-CAM": {"method": {"name": "DD-RSH-CAM supercell at one k-point, with the atoms relaxed from where r²SCAN left them after a search in PBEsol, and corrected for its size, with r²SCAN's changes of energy in a larger supercell of 160 atoms", "program": "Our DFT code, after the semilocal runs in VASP 6.6.1, with our own scripts for the search, the relaxations and the size correction", "known_error": "As it's run here, against 9 measured levels of interstitials (all in Si or Ge), this method was 0.23 eV off on average, or 20% of the gap (54% at worst), and mostly too high, where guessing mid-gap is 26% off. Any that it didn't find in the gap (2) count as at its edge. That missed our pass mark, since it lacked over a fifth of the levels. It gave no value for 1 more. As it's run here, against 31 measured levels of 4d and 5d metals on a site (21 in Si or Ge), this method was 0.17 eV off on average, or 13% of the gap (32% at worst), and mostly too high, where guessing mid-gap is 25% off. Any that it didn't find in the gap (6) count as at its edge. That passed our mark. It gave no value for 2 more. The tests of the method as it's run here weren't blind: the calculation, and our rules for which values count, were refined after results on those cases had been seen, though nothing was fitted to them."}, "values": {"host_band_gap_eV": 7.08, "stable_charges": [5, 4, 3, 1, -1], "further_charges_may_be_stable": true, "transition_levels": [{"charges": "+5/+4", "above_valence_band_eV": 0.87, "below_conduction_band_eV": 6.21}, {"charges": "+4/+3", "above_valence_band_eV": 1.07, "below_conduction_band_eV": 6.01}, {"charges": "+3/+1", "above_valence_band_eV": 2.19, "below_conduction_band_eV": 4.89}, {"charges": "+1/-1", "above_valence_band_eV": 4.57, "below_conduction_band_eV": 2.51}]}}}, "agreement": "The functionals r²SCAN, HSE06 and DD-RSH-CAM agree that this defect can turn positive (a donor level) or negative (an acceptor level), but not on its charges: in r²SCAN it is stable at a charge of +4, +3, +1 and −1; in HSE06 and DD-RSH-CAM at +5, +4, +3, +1 and −1. A level counts here however deep it is, and needn't dope the crystal. Further charges may be stable in each. Of the levels that can be compared, (+4/+3) differs most: r²SCAN, HSE06 and DD-RSH-CAM put it 5%, 2% and 15% of the way up their gaps, and differ by 13% of the gap. These results aren't independent: the hybrids start from r²SCAN's structures and spins, or from each other's, and try no other charge, and r²SCAN takes HSE06's band edges.", "formation_energy_from_the_elements_in_mid_gap": {"about": "The guest comes from its element at 0 K, and any atom that it replaces returns to its own, so no compound limits their chemical potentials. The Fermi level is in the middle of HSE06's gap, and each method has its own lowest charge there. The elements have r²SCAN's structures and magnetic orders in each method, but for weak moments and moves worth under 0.05 eV, and any change that r²SCAN found in a larger supercell is added in each. Unless it's noted otherwise, the r²SCAN and rev-vdW-DF2 values are VASP's, shifted by our DFT code's difference from it on single points in r²SCAN. The HSE06 value comes from the same code and supercells as its levels, with no dispersion forces. The rev-vdW-DF2 value comes from single points in VASP on r²SCAN's structures and spins, at each charge within 0.5 eV of the lowest in r²SCAN. HSE06's and rev-vdW-DF2's formation energies haven't been checked against measurements.", "r²SCAN": {"program": "VASP, shifted towards our DFT code", "charge": 1, "energy_eV": 4.45}, "HSE06": {"program": "our DFT code", "charge": 1, "energy_eV": 4.57, "by_charge_with_fermi_level_at_valence_band_top_eV": {"+5": -0.78, "+4": -0.77, "+3": -0.67, "+1": 1.74, "−1": 8.82}}, "rev-vdW-DF2": {"program": "VASP, shifted towards our DFT code", "charge": 1, "energy_eV": 4.38}, "agreement": {"on_the_sign": "they agree", "spread_eV": 0.19, "spread_as_percent_of_the_mean_size": 4}}, "explaining_quantities": {"about": "These are for the first supercell, and the charges that came out stable, except those whose energy is only an estimate. Each functional relaxes from the last one's structure, and stops once it's predicted to gain under 8 meV more (16 in r²SCAN, after its first step), so distances may be a few hundredths of an Å off its own minimum, or still the last one's. One k-point can split bonds that should be equal, by as much as 6% for a soft centre in a narrow gap, and so a splitting of that size doesn't show a real distortion. A guest's move off its site may be false too. Orbitals are Kohn–Sham ones at the supercell's one k-point, which misses the band edges, and count from that functional's own valence-band top with no correction for the cell's charge, so they aren't transition levels. The nearest atoms needn't all be bonded.", "host_band_edges_on_r²SCAN's_structure_with_the_mean_potentials_aligned": {"r²SCAN": {"valence_band_top_eV": 0.0, "conduction_band_bottom_eV": 4.67}, "HSE06": {"valence_band_top_eV": -0.74, "conduction_band_bottom_eV": 4.92}}, "host_static_permittivity_in_r²SCAN_principal_values": [12.8, 12.8, 12.8], "r²SCAN": {"moments_and_shares": "within VASP's atomic spheres", "by_charge": {"+4": {"nearest_atoms_Å": {"O": [2.06, 2.06, 2.06, 2.06, 2.35, 2.35]}, "largest_move_of_a_host_atom_Å": 0.32, "the_cell's_moment_μB": 1, "moment_on_the_guest_μB": 0.26, "highest_filled_orbital": {"eV": -0.17, "percent_on_the_guest": 3}, "lowest_empty_orbital": {"eV": 0.78, "percent_on_the_guest": 31}}, "+3": {"no_atom_moved_in_this_functional": true, "nearest_atoms_Å": {"O": [2.05, 2.06, 2.06, 2.06, 2.54, 2.55]}, "largest_move_of_a_host_atom_Å": 0.32, "the_cell's_moment_μB": 0, "highest_filled_orbital": {"eV": 0.28, "percent_on_the_guest": 22}, "lowest_empty_orbital": {"eV": 1.7, "percent_on_the_guest": 44}}, "+1": {"nearest_atoms_Å": {"O": [2.02, 2.05, 2.43], "Y": [2.59]}, "largest_move_of_a_host_atom_Å": 0.74, "the_cell's_moment_μB": 0, "highest_filled_orbital": {"eV": 0.42, "percent_on_the_guest": 28}, "lowest_empty_orbital": {"eV": 4.41, "percent_on_the_guest": 31}}, "-1": {"nearest_atoms_Å": {"O": [2.36, 2.38], "Y": [2.59, 2.62, 2.88]}, "largest_move_of_a_host_atom_Å": 2.31, "the_cell's_moment_μB": 0, "highest_filled_orbital": {"eV": 1.49, "percent_on_the_guest": 33}, "lowest_empty_orbital": {"eV": 4.69, "percent_on_the_guest": 13}}, "-2": {"is_settled": false, "nearest_atoms_Å": {"O": [2.41, 2.45, 2.96], "Y": [2.59, 2.61, 2.9]}, "largest_move_of_a_host_atom_Å": 2.29, "the_cell's_moment_μB": 1, "moment_on_the_guest_μB": 0.01, "highest_filled_orbital": {"eV": 3.66, "percent_on_the_guest": 3}, "lowest_empty_orbital": {"eV": 4.79, "percent_on_the_guest": 14}}}}, "HSE06": {"moments_and_shares": "Hirshfeld's and Voronoi's, in our DFT code", "by_charge": {"+5": {"nearest_atoms_Å": {"O": [2.01, 2.01, 2.02, 2.02, 2.01, 2.02]}, "largest_move_of_a_host_atom_Å": 0.38, "the_cell's_moment_μB": 0, "highest_filled_orbital": {"eV": -0.2, "percent_on_the_guest": 0}, "lowest_empty_orbital": {"eV": 2.51, "percent_on_the_guest": 34}}, "+4": {"nearest_atoms_Å": {"O": [2.03, 2.03, 2.03, 2.03, 2.33, 2.33]}, "largest_move_of_a_host_atom_Å": 0.35, "the_cell's_moment_μB": 1, "moment_on_the_guest_μB": 0.27, "highest_filled_orbital": {"eV": -0.15, "percent_on_the_guest": 15}, "lowest_empty_orbital": {"eV": 1.91, "percent_on_the_guest": 28}}, "+3": {"nearest_atoms_Å": {"O": [2.02, 2.02, 2.03, 2.03]}, "largest_move_of_a_host_atom_Å": 0.35, "the_cell's_moment_μB": 0, "highest_filled_orbital": {"eV": 0.31, "percent_on_the_guest": 18}, "lowest_empty_orbital": {"eV": 3.23, "percent_on_the_guest": 39}}, "+1": {"nearest_atoms_Å": {"O": [2.0, 2.04, 2.42], "Y": [2.59]}, "largest_move_of_a_host_atom_Å": 0.74, "the_cell's_moment_μB": 0, "highest_filled_orbital": {"eV": 0.57, "percent_on_the_guest": 29}, "lowest_empty_orbital": {"eV": 5.58, "percent_on_the_guest": 22}}, "-1": {"nearest_atoms_Å": {"O": [2.34, 2.36], "Y": [2.6, 2.61, 2.91]}, "largest_move_of_a_host_atom_Å": 2.32, "the_cell's_moment_μB": 0, "highest_filled_orbital": {"eV": 1.95, "percent_on_the_guest": 39}, "lowest_empty_orbital": {"eV": 5.65, "percent_on_the_guest": 17}}, "-2": {"is_settled": false, "nearest_atoms_Å": {"O": [2.4, 2.43, 2.95], "Y": [2.61, 2.61, 2.9]}, "largest_move_of_a_host_atom_Å": 2.3, "the_cell's_moment_μB": 1, "moment_on_the_guest_μB": 0.02, "highest_filled_orbital": {"eV": 4.08, "percent_on_the_guest": 2}, "lowest_empty_orbital": {"eV": 5.75, "percent_on_the_guest": 18}}}}, "DD-RSH-CAM": {"moments_and_shares": "Hirshfeld's and Voronoi's, in our DFT code", "by_charge": {"+5": {"nearest_atoms_Å": {"O": [1.99, 1.99, 1.99, 1.99, 1.99, 1.99]}, "largest_move_of_a_host_atom_Å": 0.4, "the_cell's_moment_μB": 0, "highest_filled_orbital": {"eV": -0.21, "percent_on_the_guest": 0}, "lowest_empty_orbital": {"eV": 4.48, "percent_on_the_guest": 34}}, "+4": {"nearest_atoms_Å": {"O": [2.01, 2.01, 2.01, 2.01, 2.33, 2.33]}, "largest_move_of_a_host_atom_Å": 0.37, "the_cell's_moment_μB": 1, "moment_on_the_guest_μB": 0.24, "highest_filled_orbital": {"eV": 0.06, "percent_on_the_guest": 3}, "lowest_empty_orbital": {"eV": 3.74, "percent_on_the_guest": 27}}, "+3": {"nearest_atoms_Å": {"O": [2.01, 2.01, 2.01, 2.01]}, "largest_move_of_a_host_atom_Å": 0.37, "the_cell's_moment_μB": 0, "highest_filled_orbital": {"eV": 0.34, "percent_on_the_guest": 17}, "lowest_empty_orbital": {"eV": 5.08, "percent_on_the_guest": 39}}, "+1": {"nearest_atoms_Å": {"O": [2.0, 2.03, 2.42], "Y": [2.58]}, "largest_move_of_a_host_atom_Å": 0.72, "the_cell's_moment_μB": 0, "highest_filled_orbital": {"eV": 0.75, "percent_on_the_guest": 31}, "lowest_empty_orbital": {"eV": 7.13, "percent_on_the_guest": 17}}, "-1": {"nearest_atoms_Å": {"O": [2.34, 2.37], "Y": [2.61, 2.62, 2.92]}, "largest_move_of_a_host_atom_Å": 2.33, "the_cell's_moment_μB": 0, "highest_filled_orbital": {"eV": 2.54, "percent_on_the_guest": 42}, "lowest_empty_orbital": {"eV": 7.18, "percent_on_the_guest": 16}}, "-2": {"is_settled": false, "nearest_atoms_Å": {"O": [2.38, 2.41, 2.95], "Y": [2.64, 2.64, 2.91]}, "largest_move_of_a_host_atom_Å": 2.33, "the_cell's_moment_μB": 1, "moment_on_the_guest_μB": 0.01, "highest_filled_orbital": {"eV": 4.58, "percent_on_the_guest": 3}, "lowest_empty_orbital": {"eV": 7.3, "percent_on_the_guest": 14}}, "-3": {"is_settled": false, "nearest_atoms_Å": {"O": [2.48, 2.56, 3.07], "Y": [2.54, 2.59, 2.74, 3.06]}, "largest_move_of_a_host_atom_Å": 2.45, "the_cell's_moment_μB": 0, "highest_filled_orbital": {"eV": 5.39, "percent_on_the_guest": 24}, "lowest_empty_orbital": {"eV": 7.47, "percent_on_the_guest": 3}}}}}, "structure": {"host": {"relaxed_in": "r²SCAN", "relaxed_by": "our DFT code", "cell": {"a": 10.609}, "sites": [["Y", "8a", 0, 0, 0], ["Y", "24d", 0.2826, 0, 0.25], ["O", "48e", 0.0983, 0.1408, 0.6299]], "starting_structure": "a measured one from the Crystallography Open Database"}, "defect_in_r²SCAN": {"supercell_vectors_Å": [[0.0, 0.0, -10.609], [0.0, 10.609, 0.0], [10.609, 0.0, 0.0]], "the_16_nearest_atoms_from_the_guest_by_charge_Å": {"+4": [["O", -1.18, 1.38, 0.96], ["O", 1.18, -1.38, -0.96], ["O", -0.95, -1.2, 1.37], ["O", 0.95, 1.2, -1.37], ["O", -1.57, -1.15, -1.32], ["O", 1.57, 1.15, 1.32], ["Y", -0.04, -0.35, -2.89], ["Y", 0.04, 0.35, 2.89], ["Y", -2.9, -0.05, 0.28], ["Y", 2.9, 0.05, -0.28], ["Y", -0.34, -2.92, -0.05], ["Y", 0.34, 2.92, 0.05], ["O", -1.29, 3.72, -1.13], ["O", 1.29, -3.72, 1.13], ["O", -1.15, 1.29, -3.73], ["O", 1.15, -1.29, 3.73]], "+3": [["O", -1.15, 1.4, 0.97], ["O", 1.16, -1.39, -0.98], ["O", 0.97, 1.19, -1.36], ["O", -0.97, -1.2, 1.37], ["O", -1.72, -1.26, -1.38], ["O", 1.73, 1.26, 1.38], ["Y", -2.86, -0.08, 0.23], ["Y", 0.12, 0.39, 2.84], ["Y", -0.11, -0.39, -2.84], ["Y", 2.86, 0.08, -0.24], ["Y", -0.38, -2.89, -0.08], ["Y", 0.39, 2.89, 0.07], ["O", -1.27, 3.7, -1.13], ["O", 1.27, -3.7, 1.12], ["O", 1.16, -1.27, 3.73], ["O", -1.16, 1.27, -3.73]], "+1": [["O", 1.12, -1.68, 0.0], ["O", -1.58, 1.25, 0.38], ["O", 0.97, 0.65, -2.13], ["Y", -0.82, -0.66, 2.37], ["Y", -0.5, 2.4, -1.34], ["O", -2.01, -1.8, 0.79], ["Y", 2.71, -0.41, -0.97], ["Y", -2.83, -0.4, -0.9], ["O", 0.87, 0.86, 2.86], ["Y", -0.53, -3.13, -0.57], ["O", -1.54, -1.9, -2.17], ["O", -1.97, 0.99, -2.5], ["O", 0.53, 3.42, 0.35], ["O", 3.35, 0.95, 0.72], ["Y", -0.48, -0.4, -3.56], ["Y", 2.09, 2.51, 1.74]], "-1": [["O", 1.24, 0.01, -2.0], ["O", 1.17, 2.01, 0.54], ["Y", -0.57, -2.32, -0.99], ["Y", -0.44, 1.03, 2.37], ["Y", -2.68, 0.82, -0.7], ["Y", 2.78, 0.87, -0.64], ["O", -1.87, -0.68, -2.24], ["O", -1.89, 2.13, 1.01], ["O", 0.81, -3.08, 0.58], ["O", -1.41, 2.28, -1.96], ["O", 1.12, -0.49, 3.14], ["Y", -0.35, 0.76, -3.32], ["Y", -0.33, 3.44, -0.31], ["O", -1.88, -2.97, 0.55], ["Y", 2.23, -2.13, 1.97], ["O", 3.51, -0.55, 0.98]], "-2, not settled": [["O", 0.3, 1.22, -2.05], ["O", -2.11, 1.25, 0.09], ["Y", 2.27, -0.47, -1.13], ["Y", -1.21, -0.49, 2.26], ["Y", -0.87, -2.63, -0.86], ["O", 0.77, -1.85, -2.18], ["Y", -0.84, 2.8, -0.88], ["O", -2.4, -1.82, 0.65], ["O", 0.37, 0.89, 3.02], ["O", 2.98, 1.18, 0.46], ["O", -2.11, -1.35, -2.32], ["O", 0.34, -1.81, 2.91], ["Y", -0.49, -0.29, -3.47], ["Y", -3.44, -0.3, -0.78], ["Y", 1.8, 2.28, 2.09], ["O", 0.78, 3.55, 0.53]]}}}, "notes": {"on all the methods": ["Charges from +5 to −3 were calculated, in a supercell of 80 atoms whose images lie 10.6 Å apart. There, at one mean-value k-point, away from Γ, VASP relaxed 157 defect structures with PBEsol, and then, with r²SCAN, the best at each charge that the defect held. A relaxation stops, often at its first step in the second functional, once it is predicted to gain under 4 meV more in the first or 8 meV in the second (16 after its first step), and that gain is counted. One that runs out of steps may have up to 50 meV left. The size correction (after Kumagai and Oba) uses a static permittivity of 12.8. Of the structures in PBEsol, 108 began from random places, at charges of +5, +4, +3, +2, +1, 0, −1, −2 and −3, and 15 of these came to no usable end. Where PBEsol left other forms near the best there, the lowest few were relaxed in r²SCAN too. Last, twelve in PBEsol began from the best structure of a nearby charge. That stage, with its finds carried to nearby charges, lowered the first supercell's own state by 0.20 eV at +1 and 0.22 eV at −2.", "Only its likeliest places and some random ones were calculated, so a lower one may have been missed.", "A guest that takes a host atom's site, and leaves that atom between the others, can count as this defect too, but the search often misses such forms. The values aren't compared with those of the two as separate defects, which may cost less.", "Only the nearest neighbours are listed, so longer bonds may be left out.", "Every value leaves out spin–orbit coupling, which in r²SCAN hardly changes the host's gap. It is strong in the 5d shell of Au, so any level or spin that involves that shell is less sure.", "The host was relaxed with its symmetry kept. On a coarser k-mesh that both codes took, VASP's gap with the supercell's PAW files differs from our DFT code's in HSE06 by −0.007 eV (−0.1%), and in DD-RSH-CAM by −0.018 eV (−0.3%).", "DD-RSH-CAM's share of exact exchange comes from the electronic permittivity in r²SCAN, and wasn't made self-consistent. Fitted to the screening in the random-phase approximation on r²SCAN's bands, its inverse range is 1.37 Å⁻¹.", "The search can still miss a lower structure. In 91 settled defects of a random sample, twelve further random starting structures at each charge that they held lowered the least energy at some Fermi level by over 0.1 eV in 11, in r²SCAN's first supercell. The median of those falls was 0.4 eV (17% of the gap), and the largest 1.9 eV. Counting unstable charges too, 27 of 424 states fell by over 0.1 eV. This record's values include no such further random structures.", "At a charge of +1 and −2, the stage with random starts replaced the search's earlier state, for a gain of under 0.5 eV. That earlier state didn't go on to any larger supercell or hybrid, where it could be the lower. ", "To scale any error here, 0.1 eV is 1.8% of this crystal's gap in HSE06. The tests and other runs of ours that the methods' notes cite mostly used earlier builds of the programs."], "on r²SCAN": ["Aligned by the mean electrostatic potential, HSE06's valence-band top lies 0.74 eV below r²SCAN's, and its conduction-band bottom 0.24 eV above r²SCAN's, whose gap is 4.67 eV with the supercell's settings. Unless it is said below, a deep level stays put while those edges move, so its depth changes by that edge's shift.", "With r²SCAN, VASP also relaxed the states that are stable or nearly so in a larger supercell, of 160 atoms whose images lie 15.0 Å apart, and corrected them likewise. That changed their energies by +0.27 eV at +5, +0.18 eV at +4, +0.08 eV at +3, +0.02 eV at +2, −0.01 eV at +1, −0.04 eV at 0, −0.10 eV at −1 and −0.11 eV at −2. The results include those changes, while the structures and the relaxation that follows a capture are the first cell's. Any other charge takes the change of the nearest one that was repeated. Counting from the valence-band top, the first cell alone gave (+5/+4) at 0.00 eV; (+4/+3) at 0.40 eV; (+3/+1) at 1.22 eV; (+1/−1) at 3.51 eV; (−1/−2) at 5.19 eV. Not all of that is settled.", "The level (+3/+1) takes more than one electron at once, but there the charge +2 lies 0.02 eV higher, so near that a negative U isn't shown. The level (+1/−1) takes more than one electron at once (negative U), and there the charge 0 lies 0.55 eV higher.", "At a charge of +3, it has 4 O at 2.06 Å. At a charge of +4, with one unpaired electron and 77% of the atoms' spin on two O and one Au, it has 6 O at 2.06 to 2.35 Å. At a charge of +1, it has 3 O at 2.02 to 2.43 Å, and one Y atom has moved 0.7 Å away from it. At a charge of −1, it has 2 O at 2.37 Å and 2 Y at 2.59 to 2.62 Å, and one O atom has moved 2.3 Å away from it. At a charge of −2, with one unpaired electron and 49% of the atoms' spin on two Y, it has 2 O at 2.41 to 2.45 Å and 3 Y at 2.59 to 2.90 Å, and one O atom has moved 2.3 Å away from it.", "At a charge of +3 the defect can capture an electron from the conduction-band bottom, which frees 4.46 eV. The atoms then move, by 2.3 amu^½ Å in mass-weighted distance, and give 1.42 eV to phonons, so the emission peaks at 3.03 eV. Of that relaxation, 0.32 eV is the correction for the cell's size, mostly for the ions' polarisation beyond it. The motion and its forces are only those within the cell. By the forces that set off that motion, the phonons' mean energy is 64 meV, and so the Huang–Rhys factor is 22. That makes the band 0.71 eV wide at half its height in the cold, and 0.77 eV at 300 K. The two states' parabolas cross 1.6 eV up, which is the classical barrier to capture without light. Any error in HSE06's gap passes into these energies. This capture is at the level (+3/+2), 1.20 eV above the valence-band top and 4.46 eV below the conduction-band bottom. That isn't among the levels above, since the state at a charge of +2 misses being stable by 0.02 eV where it comes nearest. In that state, with one unpaired electron and 36% of the atoms' spin on one Au, it has 6 O at 2.23 to 2.51 Å. Stiff modes rule the phonons' mean energy, so the Huang–Rhys factor is a lower bound. This isn't the light of a transition within Au's own d or f shells, which wasn't calculated. The electron is taken from its band's edge, though by this method it first traps itself in this crystal, by perhaps 0.41 eV, which would lower the zero-phonon line by as much. In our tests of an earlier version of this method in GaN, emission peaks were 0.15 to 0.9 eV too low, or 4 to 26% of its gap.", "Where Au has a partly filled d or f shell, its levels are less sure, since r²SCAN misplaces such a shell.", "A charge more negative than −1 would be unusual for this defect, and isn't counted. Its last electrons may be trapped on the host's atoms beside it. Whether a charge more negative than −1 is stable isn't known, since that turns on an energy that this method can't give.", "These numbers aren't settled, and are only for information. With the Fermi level at the valence-band top, the formation energy came out at 13.73 eV at a charge of −2 and 19.70 eV at −3. Counted from the valence-band top, the runs put the level (−1/−2) at 5.17 eV.", "With the Fermi level less than 0.26 eV above the valence-band top its energy is below zero, so it would form until it had pushed the Fermi level back.", "At a charge of +5, where it isn't stable, the last carriers may be the band's own, which only so small a cell holds near the defect. The size correction reaches 4.3 eV in the first supercell, so the energy at a charge of +5, +4 and +3 is less sure. The level (+4/+3) lies inside r²SCAN's own valence band, and would leave the gap if it moved with that edge to HSE06's. By this method, the last hole at a charge of +4 is bound hardly more deeply, if at all, than one that traps itself in the perfect crystal, which gains 0.51 eV with its self-interaction avoided. So it may belong or pass to the host, and that charge may not be stable. HSE06 often makes so wide a gap too narrow, by a few tenths of an eV or, in the widest, by over 2 eV, so levels may lie further from one edge or both than is given, and one just inside the true gap may be missed. The edges' error also passes into the formation energies of charged states, and of those with a shallow or localised carrier.", "The chemical potentials rest on energies at 0 K in r²SCAN, by our DFT code, of the elements, the host and any competing phases, each relaxed within its symmetry and searched for lower magnetic states in small cells. Those phases were picked from lists of known and predicted crystals by earlier calculations and learned potentials' estimates, so one may have been missed. Unmeasured cells that seem to be only the host with a little of the guest weren't counted.", "At a charge of −1 and −2 it has pushed one O so far that it may have taken that atom's site, and left that atom as the interstitial. The two may then cost less apart."], "on HSE06": ["Our DFT code then relaxed the perfect cell and ten of the defect's structures in HSE06, on the same lattice. The perfect cell's atoms hardly moved. The valence-band top and the gap of 5.65 eV are HSE06's by our DFT code for the crystal's own cell, whose atoms were relaxed likewise, but on a k-mesh and with its symmetry kept. That hardly changed the gap.", "The study in r²SCAN has these doubts. A charge more negative than −1 would be unusual for this defect, and isn't counted. Its last electrons may be trapped on the host's atoms beside it. Whether a charge more negative than −1 is stable isn't known, since that turns on an energy that this method can't give. The hybrid started only from its structures, so a level beside a charge of −2 isn't settled here either.", "At each structure's end our DFT code searched for a lower electronic state, with the net spin free. The atoms were held in that search, so it can miss a state that is lower only once they have moved. For the states that count it found none more than 0.03 eV lower.", "With r²SCAN, VASP also relaxed the states that are stable or nearly so in a larger supercell, of 160 atoms whose images lie 15.0 Å apart, and corrected them likewise. That changed their energies by +0.27 eV at +5, +0.18 eV at +4, +0.08 eV at +3, +0.02 eV at +2, −0.01 eV at +1, −0.04 eV at 0, −0.10 eV at −1 and −0.11 eV at −2. HSE06 wasn't run in that cell, and its energies at those charges are given the same changes. Any other charge takes the change of the nearest one that was repeated.", "As the Fermi level rises through the gap, the defect's charge seems to go from +5 to +4, then +3, then +1, then −1, then −2. (+5/+4) lies 0.01 eV above the valence-band top and 5.64 eV below the conduction-band bottom. (+4/+3) lies 0.09 eV above the valence-band top and 5.56 eV below the conduction-band bottom. (+3/+1) lies 1.21 eV above the valence-band top and 4.45 eV below the conduction-band bottom. It takes more than one electron at once, but there the charge +2 lies 0.07 eV higher, so near that a negative U isn't shown. (+1/−1) lies 3.54 eV above the valence-band top and 2.12 eV below the conduction-band bottom. It takes more than one electron at once (negative U), and there the charge 0 lies 0.62 eV higher. (−1/−2) isn't settled, and came out 5.23 eV above the valence-band top and 0.42 eV below the conduction-band bottom.", "Counting from the valence-band top, the study from r²SCAN's energies, in the same gap, has (+4/+3) at 0.30 eV; (+3/+1) at 1.18 eV; (+1/−1) at 3.47 eV; (−1/−2) at 5.17 eV. Not all of that study's levels are settled.", "At a charge of +3, it has 4 O at 2.03 Å. At a charge of +4, with one unpaired electron and 83% of the atoms' spin on two O and one Au, it has 6 O at 2.03 to 2.33 Å. At a charge of +5, it has 6 O at 2.01 Å. At a charge of +1, it has 3 O at 2.00 to 2.42 Å, and one Y atom has moved 0.7 Å away from it. At a charge of −1, it has 2 O at 2.35 Å and 2 Y at 2.61 Å, and one O atom has moved 2.3 Å away from it.", "The defect's own relaxation in HSE06 gained 0.09 eV at +5, 0.05 eV at +4, 0.03 eV at +3, 0.01 eV at +2, 0.01 eV at +1, 0.01 eV at 0, 0.02 eV at −1, 0.03 eV at −2 and 0.02 eV at −3.", "The following capture's numbers are only for information, and aren't settled, since one of its two states isn't counted as stable. At a charge of +3 the defect can capture an electron from the conduction-band bottom, which frees 4.38 eV. The atoms then move, by 2.4 amu^½ Å in mass-weighted distance, and give 1.61 eV to phonons, so the emission peaks at 2.77 eV. Of that relaxation, 0.35 eV is the correction for the cell's size, mostly for the ions' polarisation beyond it. The motion and its forces are only those within the cell. By the forces that set off that motion, the phonons' mean energy is 67 meV, and so the Huang–Rhys factor is 24. That makes the band 0.78 eV wide at half its height in the cold, and 0.84 eV at 300 K. The two states' parabolas cross 1.2 eV up, which is the classical barrier to capture without light. Any error in HSE06's gap passes into these energies. This capture is at the level (+3/+2), 1.27 eV above the valence-band top and 4.38 eV below the conduction-band bottom. That isn't among the levels above, since the state at a charge of +2 misses being stable by 0.07 eV where it comes nearest. In that state, with one unpaired electron and 38% of the atoms' spin on one Au, it has 6 O at 2.21 to 2.50 Å.", "Where Au has a partly filled d or f shell, its levels are less sure, since its starting structures and spins come from semilocal functionals, and a hybrid too can misplace such a shell. That near the valence-band top, and at so high a charge, (+5/+4) and (+4/+3) may not lie in the gap at all, given the error of the correction for the cell's size. At a charge of +5 the correction for the cell's size is 3.2 eV. It takes the charge as a point, and hasn't been tested here at so high a charge, so what rests on that state is less sure than usual.", "The charge +4 is stable by only 0.04 eV, which is within this method's error, so it may not be stable at all. In the study in r²SCAN, the last hole at a charge of +5 and +4 is bound hardly more deeply, if at all, than one that traps itself in the perfect crystal, which gains 0.51 eV with its self-interaction avoided. So it may belong or pass to the host, and those charges may not be stable. HSE06 often makes so wide a gap too narrow, by a few tenths of an eV or, in the widest, by over 2 eV, so levels may lie further from one edge or both than is given, and one just inside the true gap may be missed.", "At a charge of −1 it has pushed one O so far that it may have taken that atom's site, and left that atom as the interstitial. The two may then cost less apart."], "on DD-RSH-CAM": ["Our DFT code then relaxed the perfect cell and ten of the defect's structures in DD-RSH-CAM, on the same lattice. The perfect cell's atoms moved by up to 0.01 Å, which gained 0.03 eV, and the defect's structures were given the same moves beforehand. The valence-band top and the gap of 7.08 eV are DD-RSH-CAM's by our DFT code for the crystal's own cell, whose atoms were relaxed likewise, but on a k-mesh and with its symmetry kept. That hardly changed the gap. DD-RSH-CAM's share of exact exchange falls from 100% at short range to 27% at long range, which is the inverse of the crystal's electronic permittivity, and is half way between at 0.3 Å.", "The study in r²SCAN has these doubts. A charge more negative than −1 would be unusual for this defect, and isn't counted. Its last electrons may be trapped on the host's atoms beside it. Whether a charge more negative than −1 is stable isn't known, since that turns on an energy that this method can't give. The hybrid started only from its structures, so a level beside a charge of −2 isn't settled here either.", "At each structure's end our DFT code searched for a lower electronic state, with the net spin free. The atoms were held in that search, so it can miss a state that is lower only once they have moved. For the states that count it found none more than 0.03 eV lower.", "With r²SCAN, VASP also relaxed the states that are stable or nearly so in a larger supercell, of 160 atoms whose images lie 15.0 Å apart, and corrected them likewise. That changed their energies by +0.27 eV at +5, +0.18 eV at +4, +0.08 eV at +3, +0.02 eV at +2, −0.01 eV at +1, −0.04 eV at 0, −0.10 eV at −1 and −0.11 eV at −2. DD-RSH-CAM wasn't run in that cell, and its energies at those charges are given the same changes. Any other charge takes the change of the nearest one that was repeated.", "As the Fermi level rises through the gap, the defect's charge seems to go from +5 to +4, then +3, then +1, then −1, then −2, then −3. (+5/+4) lies 0.87 eV above the valence-band top and 6.21 eV below the conduction-band bottom. (+4/+3) lies 1.07 eV above the valence-band top and 6.01 eV below the conduction-band bottom. (+3/+1) lies 2.19 eV above the valence-band top and 4.89 eV below the conduction-band bottom. It takes more than one electron at once, but there the charge +2 lies 0.04 eV higher, so near that a negative U isn't shown. (+1/−1) lies 4.57 eV above the valence-band top and 2.51 eV below the conduction-band bottom. It takes more than one electron at once (negative U), and there the charge 0 lies 0.66 eV higher. (−1/−2) isn't settled, and came out 6.30 eV above the valence-band top and 0.78 eV below the conduction-band bottom. (−2/−3) isn't settled, and came out 7.07 eV above the valence-band top and 0.01 eV below the conduction-band bottom.", "Counting from the valence-band top, the study from r²SCAN's energies, in HSE06's gap of 5.7 eV, has (+4/+3) at 0.30 eV; (+3/+1) at 1.18 eV; (+1/−1) at 3.47 eV; (−1/−2) at 5.17 eV. That puts (+4/+3) 5.35 eV, (+3/+1) 4.48 eV, (+1/−1) 2.18 eV and (−1/−2) 0.48 eV below HSE06's conduction-band bottom. Not all of that study's levels are settled.", "At a charge of +3, it has 4 O at 2.01 Å. At a charge of +4, with one unpaired electron and 84% of the atoms' spin on two O and one Au, it has 6 O at 2.01 to 2.33 Å. At a charge of +5, it has 6 O at 1.99 Å. At a charge of +1, it has 3 O at 2.00 to 2.42 Å, and one Y atom has moved 0.7 Å away from it. At a charge of −1, it has 2 O at 2.34 to 2.37 Å and 2 Y at 2.62 Å, and one O atom has moved 2.3 Å away from it.", "The defect's own relaxation in DD-RSH-CAM gained 0.26 eV at +5, 0.15 eV at +4, 0.10 eV at +3, 0.04 eV at +2, 0.03 eV at +1, 0.02 eV at 0, 0.05 eV at −1, 0.06 eV at −2 and 0.06 eV at −3.", "The following capture's numbers are only for information, and aren't settled, since one of its two states isn't counted as stable. At a charge of +3 the defect can capture an electron from the conduction-band bottom, which frees 4.85 eV. The atoms then move, by 2.5 amu^½ Å in mass-weighted distance, and give 1.70 eV to phonons, so the emission peaks at 3.14 eV. Of that relaxation, 0.33 eV is the correction for the cell's size, mostly for the ions' polarisation beyond it. The motion and its forces are only those within the cell. By the forces that set off that motion, the phonons' mean energy is 69 meV, and so the Huang–Rhys factor is 25. That makes the band 0.81 eV wide at half its height in the cold, and 0.86 eV at 300 K. The two states' parabolas cross 1.5 eV up, which is the classical barrier to capture without light. Any error in DD-RSH-CAM's gap passes into these energies. This capture is at the level (+3/+2), 2.23 eV above the valence-band top and 4.85 eV below the conduction-band bottom. That isn't among the levels above, since the state at a charge of +2 misses being stable by 0.04 eV where it comes nearest. In that state, with one unpaired electron and 36% of the atoms' spin on one Au, it has 6 O at 2.19 to 2.50 Å.", "Where Au has a partly filled d or f shell, its levels are less sure, since its starting structures and spins come from semilocal functionals, and a hybrid too can misplace such a shell. That near the conduction-band bottom, and at so high a charge, (−2/−3) may not lie in the gap at all, given the error of the correction for the cell's size. At a charge of +5 the correction for the cell's size is 3.1 eV. It takes the charge as a point, and hasn't been tested here at so high a charge, so what rests on that state is less sure than usual.", "The charge +4 is stable by only 0.10 eV, which is within this method's error, so it may not be stable at all. In the study in r²SCAN, the last hole at a charge of +5 and +4 is bound hardly more deeply, if at all, than one that traps itself in the perfect crystal, which gains 0.51 eV with its self-interaction avoided. So it may belong or pass to the host, and those charges may not be stable. In our tests on oxides of Zn, Cd or main-group metals, DD-RSH-CAM's gap was usually wider than the measured one, in nine of them by 0.7 eV on average. So this gap may be too wide, and levels may lie nearer one edge or both than is given.", "The search can miss holes that are trapped on separate anions, and the hybrid was given a further start for them only where its notes say so, on one choice of atoms. So a state with several holes may lie lower than any here, by some tenths of an eV or more, which would move or add levels on the valence band's side.", "No charge more positive than +5 was calculated, though it may reach one, so a level may be missing, and the formation energy too high.", "At a charge of −1 it has pushed one O so far that it may have taken that atom's site, and left that atom as the interstitial. The two may then cost less apart."]}, "run_times": ["HSE06 single point, with a search for lower states, in our DFT code, 2 runs (80 to 81 atoms): 388 to 963 s each on 8 vCPUs (AMD EPYC, Intel Xeon).", "HSE06 relaxation, with a search for lower states, in our DFT code, 11 runs (80 to 81 atoms): 232 to 4,875 s each on 8 vCPUs (AMD EPYC, Intel Xeon).", "HSE06 band edges of the host in our DFT code (40 atoms): 54 s on 16 vCPUs (AMD EPYC).", "HSE06 relaxation of the host's own cell in our DFT code (40 atoms): 318 s on 8 vCPUs (Intel Xeon).", "HSE06 band edges of the host in our DFT code (40 atoms): 151 s on 8 vCPUs (Intel Xeon).", "DD-RSH-CAM single point, with a search for lower states, in our DFT code, 2 runs (80 to 81 atoms): 528 to 1,370 s each on 8 vCPUs (AMD EPYC, Intel Xeon).", "DD-RSH-CAM relaxation, with a search for lower states, in our DFT code, 11 runs (80 to 81 atoms): 414 to 7,171 s each on 8 vCPUs (AMD EPYC, Intel Xeon).", "DD-RSH-CAM band edges of the host in our DFT code (40 atoms): 93 s on 16 vCPUs (AMD EPYC).", "DD-RSH-CAM relaxation of the host's own cell in our DFT code (40 atoms): 278 s on 8 vCPUs (AMD EPYC).", "DD-RSH-CAM band edges of the host in our DFT code (40 atoms): 675 s on 8 vCPUs (Intel Xeon).", "HSE06 single point of a reference in our DFT code (1 atoms): 15 s on 8 vCPUs (AMD EPYC).", "r²SCAN single point, with a search for lower states, in our DFT code, 6 runs (80 to 81 atoms): 51 to 230 s each on 8 vCPUs (AMD EPYC, Intel Xeon).", "r²SCAN single point of a reference in our DFT code (1 atoms): 7 s on 8 vCPUs (Intel Xeon).", "G₀W₀ of the host in our DFT code (40 atoms): 73 s on 16 vCPUs (Intel Xeon).", "G₀W₀ of a doped supercell in our DFT code, 3 runs (81 atoms): 151 to 155 s each on 16 vCPUs (Intel Xeon)."]}